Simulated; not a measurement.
{"formula": "ZrI4", "space_group": "C2/c", "property": "electric field gradients and quadrupole couplings", "method": {"name": "r²SCAN+rVV10", "program": "dft", "known_error": "In our tests on 74 crystals, 83 quadrupole couplings of various elements lay typically 10% from the measured ones, and within 25% four times in five, though small ones can be far off."}, "notes": ["The gradients are for atoms at rest. Vzz is the tensor's principal value of largest size. A coupling is the size of eQVzz/h, for the isotope's tabulated quadrupole moment Q (Stone, IAEA, INDC(NDS)-0833, 2021). A site's number counts its element's sites in the structure's order.", "Spin–orbit coupling is left out, which can move the gradients at and beside I. In our tests it moved some heavy elements' by next to nothing, and Bi's in Bi₂Se₃ by over half.", "The remaining notes are on the crystal's structure and ground state.", "The gap of a halide in r²SCAN+rVV10 is typically 25 to 35% too narrow, by our tests.", "With spin–orbit coupling a gap in r²SCAN+rVV10 is usually too narrow, so it needn't be nearer the real one than the gap without."], "caution": "The crystal's structure or ground state is in some doubt; see the notes after the results.", "structure": {"cell": {"a": 11.826, "b": 11.837, "c": 12.982, "beta": 116.33}, "sites": [["Zr", "8f", 0.078, 0.1398, 0.1247], ["I", "8f", 0.0537, 0.3681, 0.1159], ["I", "8f", 0.0639, 0.117, 0.6207], ["I", "8f", 0.1754, 0.1172, 0.3705], ["I", "8f", 0.1882, 0.3756, 0.8652]], "relaxed_in": "r²SCAN+rVV10", "starting_structure": "a calculated one from the Materials Cloud three-dimensional crystals database, as copied in the data set Massive Atomic Diversity"}, "values": {"sites": {"Zr": {"Vzz_1e21_V_per_m2": -2.34, "asymmetry": 0.52, "isotope": "91Zr", "quadrupole_coupling_size_MHz": 9.97, "highest_NQR_line_MHz": 2.85}, "I1": {"Vzz_1e21_V_per_m2": 14.7, "asymmetry": 0.54, "Vzz_axis": "along b (towards a neighbouring Zr)", "isotope": "127I", "quadrupole_coupling_size_MHz": 245, "highest_NQR_line_MHz": 69.9}, "I2": {"Vzz_1e21_V_per_m2": -24.5, "asymmetry": 0.34, "Vzz_axis": "along a", "isotope": "127I", "quadrupole_coupling_size_MHz": 408, "highest_NQR_line_MHz": 120}, "I3": {"Vzz_1e21_V_per_m2": -24.2, "asymmetry": 0.33, "Vzz_axis": "along b", "isotope": "127I", "quadrupole_coupling_size_MHz": 402, "highest_NQR_line_MHz": 118}, "I4": {"Vzz_1e21_V_per_m2": 15.2, "asymmetry": 0.58, "Vzz_axis": "along a (towards a neighbouring Zr)", "isotope": "127I", "quadrupole_coupling_size_MHz": 253, "highest_NQR_line_MHz": 71.8}}}, "ground_state": {"method": "r²SCAN+rVV10", "program": "dft", "energy_above_hull_meV_per_atom": 0, "magnetic_order": "none"}, "notes_on_the_results": {"notes": ["By Löwdin's projections, I2's p orbital along the axis of Vzz holds 1.86 electrons, and the two across it 1.69 each on average; I3's p orbital along the axis of Vzz holds 1.85 electrons, and the two across it 1.69 each on average; I4's p orbital along the axis of Vzz holds 1.64 electrons, and the two across it 1.79 each on average. These counts move charge from anions to cations, so they compare only between sites with like neighbours, and to about 0.03 electron. In our tests an imbalance of under 0.2 electron followed the gradient poorly.", "The remaining notes are on the crystal's structure and ground state.", "The ground state's band edges weren't searched for again with spin–orbit coupling, so its gap with that may be too wide."]}, "run_times": {"this_property": ["r²SCAN+rVV10 single point with electric field gradients (20 atoms, 75 k-points): 31 s on 16 vCPUs (AMD EPYC).", "r²SCAN+rVV10 single point (20 atoms, 75 k-points): 49 s on 16 vCPUs (AMD EPYC).", "Together these used 21 vCPU-minutes."]}}